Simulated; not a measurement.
{"formula": "Mn2Al3", "space_group": "P4_132", "property": "orbital make-up of the electronic states", "method": {"name": "r²SCAN, with Löwdin's projections of the states", "program": "our DFT code", "known_error": "In our tests on 61 crystals, our DFT code and VASP agreed within 0.05 eV on a centre and 1 point on a share nine times in ten, but another choice of orbitals often changes a share by 10 to 60% of itself, and typically moves a centre by 0.1 eV, or by 0.3 for an early metal's d and 0.7 for a metal's p."}, "notes": ["Our DFT code projects the states on free atoms' orbitals, made orthogonal by Löwdin's method, and our own script averages over energy, so counts and shares are approximate.", "A shell's centre is the mean energy of the middle 80% of its filled states, over all its element's atoms, and its marks are the means around their 10% and 90% points. Its count includes its share of the bonds, so a formally empty shell has one too.", "Energies are from the Fermi level, and states are counted down to −12 eV, or −17 for Al 3p. A shell may have gaps between its marks, so its centre is a mean and needn't be a level. Weight in a distant band can pull a mark far out, and the centre too.", "Densities of states are of both spins, and are converged to about 5%, except beside narrow peaks and in dips. Those at the Fermi level are averaged over about 0.1 eV, so beside a steep edge they take in its tail.", "The rest of the states lies in shells that aren't named, such as most elements' outer s, or in no orbital, as between the atoms. Most metals' empty p shells aren't projected on, so their neighbours' counts and shares take in part of that weight.", "The remaining notes are on the crystal's structure and ground state.", "r²SCAN can give a metal moments that are too large, or that the real one lacks, and can choose the wrong order."], "caution": "The crystal's structure or ground state is in some doubt; see the notes after the results.", "values": {"filled_shells": {"Mn 3d": {"electrons_per_atom": 5.9, "centre_eV": -2.57, "lower_mark_eV": -4.4, "upper_mark_eV": -0.7}, "Al 3p": {"electrons_per_atom": 2.3, "centre_eV": -4.32, "lower_mark_eV": -8.3, "upper_mark_eV": -1.1}}, "states_at_the_fermi_level_per_eV_per_atom": 0.42, "mean_states_per_eV_per_atom_in_ranges_from_the_fermi_level": {"−1.5 to 0 eV": 0.57, "−0.3 to 0 eV": 0.4, "0 to 0.3 eV": 0.54, "0 to 1.5 eV": 0.63}, "shares_at_the_fermi_level_percent": {"Mn 3d": 61, "Al 3p": 24, "the rest": 15}, "states_at_the_fermi_level_per_eV_per_atom_of_its_element": {"Mn 3d": 0.63, "Al 3p": 0.17}}, "structure": {"cell": {"a": 6.538}, "sites": [["Mn", "8c", 0.0638, 0.0638, 0.0638], ["Al", "12d", 0.125, 0.2011, 0.4511]], "relaxed_in": "r²SCAN", "starting_structure": "a calculated one from the Materials Project"}, "ground_state": {"method": "r²SCAN", "program": "our DFT code", "energy_above_hull_meV_per_atom": 92, "magnetic_order": "antiferromagnetic"}, "notes_on_the_results": {"notes": ["Within 1.5 eV of the Fermi level the density of states, per eV and atom and averaged over about 0.1 eV, is highest (0.79) at the upper end of that range. Within 1.5 eV of the Fermi level it is lowest (0.34) at −0.10 eV.", "The remaining notes are on the crystal's structure and ground state.", "In its magnetic order, a distortion strains the crystal by up to 0.9% and shifts atoms by up to 0.04 Å, which is averaged out in the structure that is given."]}, "run_times": {"this_property": ["Our DFT code, r²SCAN single point with density of states (40 atoms, 96 k-points, 490-point k-mesh for the density of states, spin-polarised): 4.8 min on 16 vCPUs (AMD EPYC)."]}}